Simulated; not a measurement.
{"formula": "RbSmO2", "space_group": "R-3m", "property": "phonon spectrum", "method": {"name": "harmonic phonons by finite displacements in r²SCAN", "program": "Our DFT code for the forces and phonopy 4.13 for the interpolation, with our own scripts for the force constants and sums", "known_error": "In our tests of r²SCAN on insulators without moments, the highest optical frequency at Γ, without any longitudinal shift, was typically 1.3% from the measured one (91 crystals) and the entropy at 298 K 1.2% (62), with nine in ten within about 6 and 4%, but one soft polar mode was 30% too low."}, "notes": ["The force constants are from frozen waves at 8 distinct wavevectors, on a superlattice that is at least 14 Å across.", "The LO–TO splitting is from Born charges and ε∞ found by perturbation theory in our DFT code with r²SCAN.", "The optical frequencies at Γ are without the shift of the longitudinal modes.", "The sums over the modes are given whether or not the crystal survives to each temperature, and leave out anharmonicity and thermal expansion.", "The sums also lack the part of the 4f electrons that are held in the core.", "An instability between the calculated wavevectors could be missed, as could a weak one to a uniform strain.", "The Debye temperature is that of a Debye spectrum with the same mean frequency, and can lie far from the usual one, which rests on the sound waves.", "The dispersion's lines are in the reciprocal axes of the conventional cell, and run from Γ up to the wave that doubles the primitive cell. A point with * is interpolated, which is least sure for the lowest branches, and can make a real mode imaginary. At ζ = 0 the longitudinal modes have their shift for that direction.", "Wavevectors q are in the reciprocal axes of the conventional cell.", "Our tests of these vibrations against measurement had no crystal with a partly filled 4f shell in the core.", "The remaining notes are on the crystal's structure and ground state.", "Sm is calculated as trivalent, with its 4f electrons held in the core, so their moment and levels are left out. Its PAW file is pslibrary's, regenerated with an added f projector that was set by agreement with VASP.", "Sm's empty 4f level may really lie below the conduction band, and narrow the gap.", "The gap in r²SCAN is usually too narrow, unless a real 4f level lies inside it."], "structure": {"cell": {"a": 3.582, "c": 19.619}, "sites": [["Rb", "3a", 0, 0, 0], ["Sm", "3b", 0, 0, 0.5], ["O", "6c", 0, 0, 0.2267]], "relaxed_in": "r²SCAN", "starting_structure": "a measured one from the Crystallography Open Database"}, "values": {"has_imaginary_modes": false, "highest_frequency_cm-1": 498, "optical_frequencies_at_gamma_cm-1": [68, 68, 140, 218, 218, 317, 347, 347, 460], "highest_longitudinal_frequency_at_gamma_cm-1": 491, "frequencies_at_zone_boundary_cm-1": {"q = (0, 0, 3/2)": [43, 43, 57, 57, 95, 134, 223, 223, 344, 344, 462, 471], "q = (0, 1/2, 1)": [71, 78, 99, 111, 132, 201, 269, 279, 323, 328, 344, 488], "q = (1/2, 0, 1/2)": [73, 99, 107, 111, 118, 201, 273, 312, 314, 325, 350, 476]}, "dispersion_cm-1": {"(ζ, 0, 0)": {"ζ = 0": [0, 0, 0, 68, 68, 140, 218, 317, 347, 347, 460, 491], "ζ = 3/8*": [70, 79, 106, 112, 125, 188, 263, 285, 329, 341, 355, 486], "ζ = 3/4": [64, 68, 88, 101, 121, 153, 248, 273, 331, 335, 411, 478], "ζ = 9/8*": [53, 61, 66, 81, 89, 132, 232, 290, 326, 339, 448, 472], "ζ = 3/2": [71, 78, 99, 111, 132, 201, 269, 279, 323, 328, 344, 488]}, "(ζ, ζ, 0)": {"ζ = 0": [0, 0, 0, 68, 68, 140, 218, 317, 347, 347, 460, 491], "ζ = 1/6*": [63, 68, 99, 105, 133, 160, 269, 271, 330, 356, 378, 489], "ζ = 1/4": [78, 90, 109, 118, 142, 191, 266, 299, 325, 345, 345, 473], "ζ = 1/3*": [87, 95, 101, 115, 179, 180, 279, 305, 307, 342, 356, 464], "ζ = 1/2": [71, 78, 99, 111, 132, 201, 269, 279, 323, 328, 344, 488]}, "(0, 0, ζ)": {"ζ = 0": [0, 0, 0, 68, 68, 167, 218, 218, 347, 347, 460, 472], "ζ = 3/8*": [14, 14, 31, 67, 67, 164, 219, 219, 346, 346, 460, 472], "ζ = 3/4*": [27, 27, 59, 64, 64, 155, 220, 220, 345, 345, 461, 472], "ζ = 9/8*": [38, 38, 60, 60, 83, 142, 222, 222, 344, 344, 462, 471], "ζ = 3/2": [43, 43, 57, 57, 95, 134, 223, 223, 344, 344, 462, 471]}}, "density_of_states": {"bin_width_cm-1": 25, "percent_of_modes": [0, 1, 9, 14, 11, 7, 2, 5, 1, 1, 7, 7, 6, 12, 5, 1, 1, 1, 3, 5]}, "mean_frequency_cm-1": 227, "mean_frequency_by_element_cm-1": {"Rb": 93, "Sm": 138, "O": 338}, "debye_temperature_of_the_mean_frequency_K": 435, "widest_gap_cm-1": 17, "branch_groups": [{"branches": 6, "range_cm-1": [0, 201], "kinetic_energy_percent": {"Rb": 50, "Sm": 46}}, {"branches": 6, "range_cm-1": [218, 498], "kinetic_energy_percent": {"O": 96}}], "zero_point_energy_meV_per_atom": 42.1, "vibrational_free_energy_meV_per_atom": {"50 K": 42, "100 K": 38, "200 K": 22, "298 K": -4, "600 K": -123, "1000 K": -340}, "vibrational_entropy_J_per_K_mol_atoms": {"50 K": 3.3, "100 K": 9.7, "200 K": 20.9, "298 K": 29.3, "600 K": 45.6, "1000 K": 58.1}, "isochoric_heat_capacity_J_per_K_mol_atoms": {"50 K": 6.3, "100 K": 12.6, "200 K": 19.5, "298 K": 22.1, "600 K": 24.2, "1000 K": 24.7}, "isochoric_specific_heat_at_298_K_J_per_g_K": 0.33, "mean_on_site_force_constant_N_per_m": {"Rb": 48, "Sm": 211, "O": 114}, "rms_displacement_along_one_axis_at_298_K_Å": {"Rb": 0.112, "Sm": 0.071, "O": 0.085}, "rms_displacement_along_one_axis_at_0_K_Å": {"Rb": 0.048, "Sm": 0.032, "O": 0.059}, "rms_displacement_by_axis_at_298_K_Å": {"Rb": {"c": 0.103, "perpendicular to c": 0.116}, "Sm": {"c": 0.082, "perpendicular to c": 0.064}, "O": {"c": 0.089, "perpendicular to c": 0.083}}}, "ground_state": {"method": "r²SCAN", "program": "our DFT code", "energy_above_hull_meV_per_atom": 0, "magnetic_order_without_4f_moments": "none"}, "notes_on_the_results": {"notes": ["The zone's boundary is listed only where a wave doubles the cell. The softest mode there has 87% of its kinetic energy on Sm and 13% on O, and moves the atoms mostly perpendicular to c. Sm moves furthest."]}, "run_times": {"this_property": ["Our DFT code, r²SCAN single point, 34 runs: from 6 s (4 atoms, 256 k-points) to 49 s (16 atoms, 64 k-points) on 4 vCPUs (AMD EPYC), summing to 15 min.", "Our DFT code, r²SCAN DFPT permittivity and Born charges with their ground state (4 atoms, 196 k-points, 256-point k-mesh for the field's response in a reduced basis, 672-point k-mesh for the sum of the electric susceptibility): 92 s on 4 vCPUs (AMD EPYC).", "phonopy, phonon spectrum and thermal properties from given force constants (4 atoms): 2 s on 4 vCPUs (AMD EPYC).", "phonopy, phonon density of states from given force constants (4 atoms): 2 s on 4 vCPUs (AMD EPYC).", "phonopy, phonon dispersion from given force constants (4 atoms): 2 s on 4 vCPUs (AMD EPYC).", "Together these used 65 vCPU-minutes."]}}